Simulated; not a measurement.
{"formula": "Y2MnPt3Si4", "space_group": "P-4m2", "property": "orbital make-up of the electronic states", "method": {"name": "r²SCAN, with Löwdin's projections of the states", "program": "our DFT code", "known_error": "In our tests on 61 crystals, our DFT code and VASP agreed within 0.05 eV on a centre and 1 point on a share nine times in ten, but another choice of orbitals often changes a share by 10 to 60% of itself, and typically moves a centre by 0.1 eV, or by 0.3 for an early metal's d and 0.7 for a metal's p."}, "notes": ["Our DFT code projects the states on free atoms' orbitals, made orthogonal by Löwdin's method, and our own script averages over energy, so counts and shares are approximate.", "A shell's centre is the mean energy of the middle 80% of its filled states, over all its element's atoms, and its marks are the means around their 10% and 90% points. Its count includes its share of the bonds, so a formally empty shell has one too.", "Energies are from the Fermi level, and states are counted down to −12 eV, or −17 for Y 4d and Si 3p. A shell may have gaps between its marks, so its centre is a mean and needn't be a level. Weight in a distant band can pull a mark far out, and the centre too.", "Densities of states are of both spins, and are converged to about 5%, except beside narrow peaks and in dips. Those at the Fermi level are averaged over about 0.1 eV, so beside a steep edge they take in its tail.", "The rest of the states lies in shells that aren't named, such as most elements' outer s, or in no orbital, as between the atoms. Most metals' empty p shells aren't projected on, so their neighbours' counts and shares take in part of that weight.", "The d shell of Y is wide enough to take in part of the neighbours' states, so its weight in the filled states and at the Fermi level can be too high.", "These states are calculated without spin–orbit coupling, which would split Pt 5d.", "The remaining notes are on the crystal's structure and ground state.", "r²SCAN can give a metal moments that are too large, or that the real one lacks, and can choose the wrong order."], "caution": "The crystal's structure or ground state is in some doubt; see the notes after the results.", "structure": {"cell": {"a": 4.068, "c": 10.315}, "sites": [["Y", "2g", 0, 0.5, 0.2502], ["Mn", "1a", 0, 0, 0], ["Pt", "1b", 0.5, 0.5, 0], ["Pt", "2g", 0, 0.5, 0.6261], ["Si", "1c", 0.5, 0.5, 0.5], ["Si", "1d", 0, 0, 0.5], ["Si", "2g", 0, 0.5, 0.8591]], "relaxed_in": "r²SCAN", "starting_structure": "a calculated one from the Alexandria database"}, "values": {"filled_shells": {"Y 4d": {"electrons_per_atom": 2.2, "centre_eV": -2.91, "lower_mark_eV": -8.0, "upper_mark_eV": -0.5}, "Mn 3d": {"electrons_per_atom": 5.6, "centre_eV": -3.05, "lower_mark_eV": -5.0, "upper_mark_eV": -1.1}, "Pt 5d": {"electrons_per_atom": 8.9, "centre_eV": -4.71, "lower_mark_eV": -6.7, "upper_mark_eV": -2.4}, "Si 3p": {"electrons_per_atom": 3.0, "centre_eV": -4.08, "lower_mark_eV": -7.5, "upper_mark_eV": -0.9}}, "states_at_the_fermi_level_per_eV_per_atom": 0.26, "mean_states_per_eV_per_atom_in_ranges_from_the_fermi_level": {"−1.5 to 0 eV": 0.45, "−0.3 to 0 eV": 0.29, "0 to 0.3 eV": 0.29, "0 to 1.5 eV": 0.42}, "shares_at_the_fermi_level_percent": {"Si 3p": 30, "Y 4d": 27, "Pt 5d": 16, "Mn 3d": 13, "the rest": 14}, "states_at_the_fermi_level_per_eV_per_atom_of_its_element": {"Y 4d": 0.36, "Mn 3d": 0.34, "Pt 5d": 0.13, "Si 3p": 0.19}}, "ground_state": {"method": "r²SCAN", "program": "our DFT code", "energy_above_hull_meV_per_atom": 0, "magnetic_order": "antiferromagnetic"}, "notes_on_the_results": {"notes": ["Within 1.5 eV of the Fermi level the density of states, per eV and atom and averaged over about 0.1 eV, is highest (0.72) at +0.95 eV. Within 1.5 eV of the Fermi level it is lowest (0.25) at +0.05 eV.", "The remaining notes are on the crystal's structure and ground state.", "In its magnetic order, a distortion shifts atoms by up to 0.01 Å, which is averaged out in the structure that is given."]}, "run_times": {"this_property": ["Our DFT code, r²SCAN single point with density of states (20 atoms, 225 k-points, 1,296-point k-mesh for the density of states, spin-polarised): 2.7 min on 16 vCPUs (AMD EPYC)."]}}